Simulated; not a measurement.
{"formula": "In6PuO12", "space_group": "R-3", "property": "relaxed structure and formation energy", "method": {"name": "r²SCAN+U (U = 1 eV on Pu)", "program": "dft", "known_error": "On 18 oxides and halides of Np and Pu in our tests, each left out of the fit of its elements' energies, it missed measured formation enthalpies by 0.04 eV per atom on average, but, partly against estimated enthalpies, it put some halides 0.05 to 0.27 too low."}, "notes": ["A learned potential took the relaxation's first steps, and DFT finished it. No distortion of lower symmetry was looked for, except any that an order of spins or orbitals brings, so the crystal may be unstable against one.", "The values with spin–orbit coupling rest on a further run, with no atom moved and the spins started along c. All the others leave it out.", "The hull is built from a list of measured and predicted phases of these elements, in the same method. Most of those were relaxed by a learned potential and then loosely by DFT, which in a few left the potential's cell as it was.", "The energies of the metals with a U, and of O₂, F₂ and Cl₂, each have a shift that is fitted to measured formation enthalpies.", "The density takes Pu's mass number as 244.", "A label such as O1 counts that element's sites, in the structure's order.", "The formation energy is relative to tetragonal In, Pu's fitted energy and O₂'s fitted energy.", "Our list of phases has no other structure of this formula, so none was compared.", "The moments on plutonium are the spins alone, without the orbital moment, which opposes the spin and is usually as large or larger. The real moments on plutonium, and their order, may be quite different, or they may vanish.", "Plutonium has no stable isotope, so this crystal is radioactive.", "The formation energy isn't corrected for spin–orbit coupling.", "In our tests on NpO₂ and PuO₂, the gap in r²SCAN+U was 0.9 to 1.4 eV too narrow (against the measured gaps in McCleskey et al., J. Appl. Phys. 113, 013515, 2013).", "r²SCAN+U can choose the wrong magnetic order, or give one to a crystal that really has none."], "caution": "Some of these results are doubtful; see the notes after them.", "values": {"formation_energy_eV_per_atom": -2.035, "energy_above_hull_meV_per_atom": 67, "band_gap_eV": 1.34, "gap_is_direct": false, "least_direct_gap_eV": 1.42, "density_g_per_cm3": 7.68, "volume_Å3_per_atom": 12.8, "magnetic_order": "ferromagnetic", "kind_of_order_is_decided_in_this_method": false, "net_moment_μB_per_formula_unit": 2.0, "band_gap_with_spin_orbit_eV": 1.31, "dimensions_of_bonding": 3, "is_polar": false, "nearest_neighbours_Å": {"Pu–O": 2.07, "In–O": 2.1}, "neighbours": {"In": "7 O (6 at 2.10 to 2.25 and 1 at 2.90 Å)", "Pu": "6 O at 2.07 Å [PuO₆ octahedron, angles 86 to 94°]", "O1": "1 Pu at 2.07 Å and 3 In (1 at 2.21, 1 at 2.24 and 1 at 2.90 Å)", "O2": "4 In at 2.10 to 2.25 Å"}, "shortest_distances_of_other_pairs_Å": {"In–In": 3.32, "In–Pu": 3.64}, "lowest_mixture_of_other_formulas": [{"formula": "In2O3", "space_group": "Ia-3", "share_of_atoms": 0.789, "formation_energy_eV_per_atom": -1.94, "structure_is_from": "the Materials Project"}, {"formula": "PuO2", "space_group": "Fm-3m", "share_of_atoms": 0.158, "formation_energy_eV_per_atom": -3.613, "structure_is_from": "the Materials Project"}, {"formula": "O2", "share_of_atoms": 0.053}], "energy_above_that_mixture_meV_per_atom": 67}, "structure": {"cell": {"a": 9.654, "c": 9.042}, "sites": [["In", "18f", 0.0285, 0.2459, 0.6404], ["Pu", "3a", 0, 0, 0], ["O", "18f", 0.0149, 0.1881, 0.878], ["O", "18f", 0.0182, 0.2156, 0.3927]], "relaxed_in": "r²SCAN+U (U = 1 eV on Pu)", "before_relaxation": {"source": "a calculated one from the Alexandria database", "space_group": "R-3", "cell": {"a": 9.771, "c": 9.159}, "sites": [["In", "18f", 0.0289, 0.2464, 0.6407], ["Pu", "3a", 0, 0, 0], ["O", "18f", 0.0143, 0.1862, 0.8778], ["O", "18f", 0.0181, 0.2162, 0.3934]]}}, "notes_on_the_results": {"notes": ["The lowest orders that were compared lie within 1 meV per magnetic atom of each other, so in this method the crystal would order only below about 10 K, if at all, unless other pairs of spins couple more strongly.", "Through its 7 O, In shares edges with 8 In and 1 Pu, and corners with 2 In and 1 Pu. Through its 6 O, Pu shares edges with 6 In, and corners with 6 In.", "The magnetic order is undecided, since the lowest states are too close to rank with confidence.", "The gap depends on the order: in r²SCAN+U and on the same k-points, another state, with opposed spins and no net moment, has a gap that is 0.09 eV wider.", "An order of the f orbitals shifts atoms by up to 0.02 Å, which is averaged out in the structure that is given. Before that averaging, Pu has 6 O (2 at 2.05, 2 at 2.07 and 2 at 2.08 Å).", "Occupations of the f shells' natural orbitals, out of 1 for each spin, with U = 1 eV on Pu: Pu, majority 0.99 × 2, 0.50, 0.47, 0.34, 0.20, 0.18 and minority 0.26 × 2, 0.25, 0.15, 0.12, 0.08, 0.00. These 5f orbitals are found without spin–orbit coupling, which would mix them, so the real states are combinations of them.", "The electrons with a U may settle in several states, and this is the lowest that a search found in this cell. The orbitals with a U have less symmetry than the starting structure, and the atoms were free to follow.", "The band gap is indirect, from a point near k = (0.36, −0.28, 0.02) to the zone-boundary point k = (0, 1, 0.5). Both edges of the gap belong to the majority spin. The least direct gap within one spin lies at the zone-boundary point k = (0.5, 0, 0.5). Here k is in the reciprocal axes of the conventional cell."]}, "run_times": {"relaxation_and_ground_state": ["The learned potential PET-OMat, first guess at the structure, which DFT may not use (19 atoms): 15 s on 4 vCPUs (AMD EPYC).", "r²SCAN+U single point, 7 runs (19 atoms): from 23 s (48 k-points, light settings) to 3.5 min (54 k-points, spin-polarised) on 4 vCPUs (Intel Xeon), summing to 9.9 min.", "r²SCAN+U single point, 10 runs (spin-polarised): from 18 s (19 atoms, 48 k-points, light settings) to 2.0 min (38 atoms, 84 k-points) on 16 vCPUs (Intel Xeon), summing to 6.3 min.", "r²SCAN+U search for the lowest filling of the orbitals, 3 runs (19 atoms, spin-polarised, light settings): from 40 s (18 k-points) to 8.4 min (3×3×3 k-mesh) on 4 vCPUs (Intel Xeon), summing to 11 min.", "r²SCAN+U relaxation, 4 runs (19 atoms, spin-polarised): from 3.2 min (168 k-points, 2 steps) to 10 min (48 k-points, 20 steps) on 16 vCPUs (Intel Xeon), summing to 22 min.", "r²SCAN+U single point with band energies, 4 runs (19 atoms, spin-polarised): from 26 s (36 k-points, bands at 14 k-points) to 2.1 min (168 k-points, bands at 176 k-points) on 16 vCPUs (Intel Xeon), summing to 5.0 min.", "r²SCAN+U+SOC single point with band energies (19 atoms, 36 k-points, bands at 14 k-points): 1.9 min on 16 vCPUs (Intel Xeon).", "Together these used 11 vCPU-hours."]}}